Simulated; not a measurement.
{"formula": "SiTe2", "space_group": "Ibam", "property": "band gap under pressure", "method": {"name": "r²SCAN+rVV10, from cells of slightly less and more volume with the shape and atoms relaxed, at 0 K", "program": "dft", "known_error": "In our tests of r²SCAN on nine mostly stiff crystals without moments, the gap's dE/d ln V was on average 1.0 eV from the measured one and its dE/dP 7 meV per GPa, though a soft crystal's error per GPa can be many times that."}, "notes": ["Its molecules, chains or layers are only weakly bound to one another, so the modulus, and any slope per GPa, is rough.", "The remaining notes are on the crystal's structure and ground state.", "The ground state's two gaps alone don't show whether spin–orbit coupling has inverted the bands.", "With spin–orbit coupling a gap in r²SCAN+rVV10 is usually too narrow, unless the bands are inverted, so it needn't be nearer the real one than the gap without."], "caution": "Some of these results are doubtful; see the notes after them.", "values": {"gap_slope_with_pressure_meV_per_GPa": null, "gap_slope_with_log_volume_eV": null, "least_direct_gap_slope_with_log_volume_eV": 2.39, "hydrostatic_bulk_modulus_GPa": 11.9}, "structure": {"cell": {"a": 6.791, "b": 9.486, "c": 6.438}, "sites": [["Si", "4a", 0, 0, 0.25], ["Te", "8j", 0.2185, 0.1326, 0]], "relaxed_in": "r²SCAN+rVV10", "starting_structure": "a calculated one from the Alexandria database"}, "ground_state": {"method": "r²SCAN+rVV10", "program": "dft", "energy_above_hull_meV_per_atom": 32, "band_gap_eV": 0.36, "band_gap_with_spin_orbit_eV": 0.22, "magnetic_order": "none"}, "notes_on_the_results": {"notes": ["With 1% less and more volume (steps of 0.01 in ln V), and the shape and atoms relaxed, the pressure changes by +0.12 and −0.11 GPa, which is a bulk modulus of 11.9 GPa. Each 1% of volume changes a by 0.45%, b by 0.42% and c by 0.14%.", "The r²SCAN+rVV10 gap changes by −39 meV when squeezed and by +31 meV when stretched. Those make no single slope, as the top of the valence bands moves to another k-point when squeezed. The squeezed side alone gives a dE/d ln V of 3.93 eV and the stretched side 3.11, and neither counts as a result.", "The least direct gap changes by −24 meV when squeezed and by +24 meV when stretched, so its dE/d ln V is 2.39 eV and its dE/dP is −200.0 meV per GPa.", "Its elastic constants didn't settle whether the structure is mechanically stable, and these results are for it with its symmetry kept.", "Spin–orbit coupling may invert the bands, and these values, which leave it out, could then be far off.", "The remaining notes are on the crystal's structure and ground state.", "The crystal's relaxation moved far from the starting structure.", "The crystal lies 32 meV per atom above another structure of this formula, one built by analogy with a form of SiS₂, in space group P2_1/c, whose strongest bonds, judged by their lengths, form a three-dimensional network.", "In r²SCAN+rVV10, a gap as narrow as this crystal's is often half the real one, or less."]}, "run_times": {"this_property": ["r²SCAN+rVV10 relaxation in a fixed cell, 6 runs (6 atoms, 192 k-points): from 6 s (1 step) to 9 s (3 steps) on 16 vCPUs (AMD EPYC), summing to 44 s.", "r²SCAN+rVV10 single point with band energies, 3 runs (6 atoms, 5×5×5 k-mesh): from 10 s to 13 s (both of those: bands at 45 k-points) on 4 vCPUs (AMD EPYC), summing to 36 s.", "Together these used 14 vCPU-minutes."]}}